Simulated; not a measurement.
{"formula": "Sc2Rh3Zn2", "space_group": "C2/m", "property": "relaxed structure and formation energy", "method": {"name": "r²SCAN", "program": "dft", "known_error": "On alloys and other crystals with few anions or none in our tests, it missed measured formation enthalpies by 0.05 eV per atom and volumes by 1.5% on average. Its competing phases and elements may have used any of our builds. Put on one zero, their energies agreed within 0.13 meV per atom in nine of ten, but about one magnetic run in fifty ended in another state."}, "notes": ["A learned potential took the relaxation's first steps, and DFT finished it. No distortion of lower symmetry was looked for, except any that an order of spins or orbitals brings, so the crystal may be unstable against one.", "The hull is built from a list of measured and predicted phases of these elements, in the same method. Most of those were relaxed by a learned potential and then loosely by DFT, which in a few left the potential's cell as it was.", "In our tests the cohesive energies of 22 transition metals missed by 0.4 eV per atom on average, and a compound carries its elements' errors in proportion.", "The states at the Fermi level are averaged over about 0.1 eV.", "A label such as Rh1 counts that element's sites, in the structure's order.", "The formation energy is relative to hcp Sc (ferromagnetic in r²SCAN, unlike the real metal; the moments lower that metal by about 40 meV per Sc atom), fcc Rh and hcp Zn.", "Our list of phases has no other structure of this formula, so none was compared."], "values": {"formation_energy_eV_per_atom": -0.746, "energy_above_hull_meV_per_atom": 91, "cohesive_energy_eV_per_atom": 4.65, "band_gap_eV": 0.0, "states_at_fermi_level_per_eV_per_atom": 0.41, "unenhanced_sommerfeld_coefficient_mJ_per_K2_per_mol_of_atoms": 0.97, "density_g_per_cm3": 8.04, "volume_Å3_per_atom": 15.61, "magnetic_order": "none", "dimensions_of_bonding": 3, "is_polar": false, "nearest_neighbours_Å": {"Rh–Zn": 2.55, "Sc–Rh": 2.67}, "neighbours": {"Sc": "7 Rh at 2.67 to 2.83 Å, 4 Zn (3 at 2.98 and 1 at 2.99 Å) and 3 Sc (2 at 3.28 and 1 at 3.30 Å)", "Rh1": "2 Zn at 2.55 Å, 6 Sc at 2.76 Å and 6 Rh (4 at 3.13 and 2 at 3.14 Å)", "Rh2": "4 Zn (1 at 2.60, 2 at 2.67 and 1 at 2.68 Å), 4 Sc (2 at 2.67, 1 at 2.68 and 1 at 2.83 Å) and 4 Rh (1 at 2.98, 2 at 3.13 and 1 at 3.14 Å)", "Zn": "5 Rh at 2.55 to 2.68 Å, 2 Zn at 2.59 Å and 4 Sc (3 at 2.98 and 1 at 2.99 Å)"}, "lowest_mixture_of_other_formulas": [{"formula": "Sc2Rh3Zn", "space_group": "P-3m1", "share_of_atoms": 0.767, "formation_energy_eV_per_atom": -0.936, "structure_is_from": "Alexandria"}, {"formula": "ScRhZn4", "space_group": "F-43m", "share_of_atoms": 0.18, "formation_energy_eV_per_atom": -0.537, "structure_is_from": "Alexandria"}, {"formula": "Rh2Zn5", "space_group": "Pbam", "share_of_atoms": 0.053, "formation_energy_eV_per_atom": -0.411, "structure_is_by_analogy": true}], "energy_above_that_mixture_meV_per_atom": 91}, "structure": {"cell": {"a": 7.693, "b": 4.431, "c": 7.321, "beta": 118.86}, "sites": [["Sc", "4i", 0.2584, 0, 0.8392], ["Rh", "2a", 0, 0, 0], ["Rh", "4i", 0.4632, 0, 0.2807], ["Zn", "4i", 0.1831, 0, 0.3984]], "relaxed_in": "r²SCAN", "before_relaxation": {"source": "a calculated one from the Alexandria database", "space_group": "C2/m", "cell": {"a": 7.751, "b": 4.472, "c": 7.334, "beta": 118.32}, "sites": [["Sc", "4i", 0.2605, 0, 0.8408], ["Rh", "2a", 0, 0, 0], ["Rh", "4i", 0.4614, 0, 0.2815], ["Zn", "4i", 0.1791, 0, 0.4002]]}}, "notes_on_the_results": {"notes": ["No lower state came from starting with parallel spins."]}, "run_times": {"relaxation_and_ground_state": ["The learned potential PET-MAD, first guess at the structure, which DFT may not use (7 atoms): 12 s on 4 vCPUs (AMD EPYC).", "r²SCAN single point, 4 runs (7 atoms): from 5 s (320 k-points, light settings) to 14 s (320 k-points, spin-polarised, light settings) on 4 vCPUs (AMD EPYC), summing to 36 s.", "r²SCAN single point (7 atoms, 847 k-points): 11 s on 16 vCPUs (AMD EPYC).", "r²SCAN relaxation (7 atoms, 375 k-points, 6 steps): 12 s on 16 vCPUs (AMD EPYC).", "r²SCAN single point with band energies (7 atoms, 405 k-points, bands at 516 k-points): 12 s on 16 vCPUs (AMD EPYC).", "Together these used 13 vCPU-minutes."]}}